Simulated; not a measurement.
{"material": "amorphous Si₇₀Y₃₀ oxide", "family": "silicate glasses and oxynitrides", "design": {"base": "Si", "second": "Y", "second_percent": 30, "third": null, "third_percent": 0, "fourth": null, "fourth_percent": 0, "nitrogen": 0}, "nominal_atomic_percent": {"O": 64.91, "Si": 24.56, "Y": 10.53}, "method": "One cell of this glass, which learned potentials quenched from the melt and DFT then relaxed. One cell's values scatter about the glass's. Springs kept the hot anions from pairing. So fast a quench leaves more disorder than a real glass has, and the composition may really crystallise or unmix. VASP then calculated the cells in r²SCAN+rVV10 at one k-point, without spin. A cell counts as relaxed if no force is over 0.15 eV/Å. A learned potential proposes how the ions follow a strain or a field, and directions in which it slides are pinned. That can leave one cell's modulus a fifth too high. The moduli are Voigt's averages, an upper bound. Neighbours are counted within 1.32 times the cation's usual distance to its three nearest anions, and their means are over the cations. The mean bond length averages each kind of bond's median. The formation energy is from the elements' crystals and molecules, whose runs had their own cutoff and k-meshes, with no correction. The electrons' responses are plain r²SCAN's. The spectrum is of independent electrons on a finer mesh, with the empty bands raised by HSE06's shift. Tauc's line is fitted where α is 30,000 to 200,000 per cm, and no gap is given where it ends well below the cells' lowest transitions. The index is at 633 nm, from ε∞ in a finite field, with that spectrum's dispersion.", "check_against_measurements": {"summary": "Against measurements on dense films and bulk glasses of oxides and oxynitrides, this method's mean error, and its root-mean-square error in a change, were: density 1% low and 5% (45 cases); Young's modulus 18% low and 21% (29 cases); index 1% high and 3% (34 cases); dielectric constant κ 3% low and 37% (76 cases); Tauc gap 13% low and 23% (31 cases, and 1 with no value). Over amorphous materials of all sorts, they were 1% high and 2% for 50 bond lengths, and 1% high and 13% for 53 coordination numbers. No formation energy or thermal conductivity was compared.", "properties": {"density": {"bar": "met", "least_change_taken_as_resolved": "12%"}, "Young's modulus": {"bar": "missed, with an error in a change of 21% (23% among films), against a bar of 11% and 64% for predicting no change", "least_change_taken_as_resolved": "26%"}, "refractive index": {"bar": "missed, with an error in a change of 4.1% among films, against a bar of 3.5% and 19% for predicting no change", "least_change_taken_as_resolved": "7%"}, "dielectric constant κ": {"bar": "missed, with an error in a change of 37% (45% among films), against a bar of 15% and 90% for predicting no change", "least_change_taken_as_resolved": "45%"}, "Tauc gap": {"bar": "missed, with an error in a change of 23%, against a bar of 9% and 39% for predicting no change", "least_change_taken_as_resolved": "26%"}, "mean bond length": {"bar": "missed, with an error in a change of 2.7% among films, against a bar of 2% and 22% for predicting no change", "least_change_taken_as_resolved": "4%"}, "mean coordination number": {"bar": "missed, with an error in a change of 13% (15% among films), against a bar of 10% and 69% for predicting no change", "least_change_taken_as_resolved": "17%"}}}, "atoms_in_the_cell": {"O": 63, "Si": 24, "Y": 10}, "density_g_per_cm3": 3.091, "youngs_modulus_gpa": 64.927, "mean_coordination": 4.618, "mean_bond_length_angstrom": 1.882, "formation_energy_ev_per_atom": -3.221, "static_dielectric_constant": 7.429, "refractive_index": 1.611, "tauc_gap_ev": 6.681, "bulk_modulus_gpa": 36.787, "shear_modulus_gpa": 26.922, "electronic_dielectric_constant": 2.556, "hse06_gap_between_levels_at_gamma_ev": 5.986, "failures": [], "structure_from_the_learned_potential": {"cubic_cell_side_angstrom": 11.222, "positions_angstrom": {"O": [[1.092, 6.643, 3.138], [5.523, 1.721, 7.039], [4.264, 3.405, 1.315], [4.823, 10.902, 9.032], [0.05, 9.025, 3.735], [7.19, 6.556, 7.478], [9.686, 6.936, 3.719], [2.227, 4.131, 2.915], [7.666, 0.084, 7.135], [9.461, 1.989, 7.25], [10.57, 2.62, 2.682], [7.141, 6.518, 3.822], [6.606, 9.117, 4.197], [3.965, 3.601, 8.831], [5.173, 10.483, 6.406], [0.624, 0.771, 10.115], [11.185, 3.96, 6.557], [3.37, 1.589, 10.797], [1.9, 3.584, 0.073], [8.716, 5.421, 5.583], [7.871, 5.88, 10.846], [0.461, 10.161, 8.146], [8.9, 3.082, 0.69], [3.595, 1.997, 4.324], [3.999, 8.939, 1.156], [1.133, 2.589, 4.656], [2.045, 2.46, 7.196], [7.624, 1.736, 9.227], [4.598, 0.355, 2.003], [2.571, 4.549, 5.709], [6.36, 4.806, 1.528], [10.77, 3.253, 9.107], [5.392, 5.231, 10.284], [6.203, 2.418, 2.641], [3.414, 6.292, 1.632], [2.614, 9.924, 3.773], [7.184, 0.101, 1.798], [10.652, 7.917, 1.489], [3.037, 9.583, 7.397], [1.417, 7.61, 11.139], [5.374, 8.448, 8.042], [6.469, 0.605, 4.753], [1.438, 7.727, 8.415], [4.604, 5.931, 7.816], [6.543, 4.203, 6.533], [10.787, 9.56, 10.604], [0.632, 0.349, 3.368], [5.835, 7.199, 0.773], [6.198, 1.567, 0.113], [2.28, 1.777, 2.034], [8.737, 4.494, 3.104], [0.275, 5.757, 9.942], [9.467, 0.052, 9.195], [4.891, 4.449, 3.805], [5.333, 7.187, 5.674], [1.251, 9.804, 1.478], [2.332, 9.729, 9.896], [9.71, 0.257, 1.84], [10.543, 4.89, 1.249], [4.759, 7.491, 3.267], [2.862, 5.907, 9.779], [8.9, 4.529, 7.943], [9.482, 0.796, 4.373]], "Si": [[8.559, 0.994, 8.152], [11.026, 10.779, 9.509], [6.412, 5.784, 0.229], [1.163, 10.079, 3.164], [10.116, 3.425, 7.643], [8.573, 5.805, 4.028], [1.835, 9.319, 8.445], [9.659, 3.752, 1.986], [2.283, 2.598, 3.497], [6.299, 0.487, 6.343], [5.654, 7.054, 7.278], [10.402, 1.049, 3.092], [1.421, 3.393, 6.046], [1.474, 6.761, 9.694], [2.971, 2.616, 0.8], [0.4, 8.766, 0.508], [4.477, 7.514, 1.599], [5.953, 1.14, 1.65], [5.424, 3.831, 2.395], [4.205, 5.158, 9.205], [7.771, 5.139, 6.866], [4.593, 9.869, 7.83], [11.001, 7.559, 3.063], [6.061, 7.633, 4.253]], "Y": [[5.326, 1.797, 9.348], [8.069, 10.673, 3.627], [4.331, 11.104, 4.13], [3.101, 5.868, 3.909], [4.612, 3.454, 5.967], [1.655, 2.511, 9.329], [3.165, 10.655, 0.366], [9.602, 4.78, 10.391], [8.453, 1.035, 0.147], [1.431, 5.443, 1.134]]}}, "structure_relaxed_by_dft": {"cubic_cell_side_angstrom": 11.136, "positions_angstrom": {"O": [[1.11, 6.715, 3.066], [5.422, 1.686, 6.973], [4.213, 3.507, 1.315], [4.52, 10.808, 9.005], [11.111, 8.999, 3.695], [7.146, 6.553, 7.445], [9.639, 6.806, 3.772], [2.222, 4.277, 2.982], [7.53, 0.01, 7.032], [9.214, 1.998, 7.039], [10.65, 2.58, 2.576], [7.073, 6.307, 3.823], [7.041, 8.872, 4.449], [3.958, 3.635, 8.813], [5.001, 10.396, 6.349], [0.832, 0.641, 9.872], [11.072, 3.956, 6.659], [3.354, 1.618, 10.728], [1.863, 3.557, 0.131], [8.65, 5.268, 5.604], [7.934, 5.862, 10.794], [0.379, 9.901, 7.998], [8.888, 3.049, 0.684], [3.524, 2.135, 4.388], [4.089, 8.973, 1.01], [1.063, 2.696, 4.67], [2.139, 2.581, 7.148], [7.51, 1.654, 9.125], [4.486, 0.404, 1.936], [2.478, 4.699, 5.711], [6.378, 4.784, 1.549], [10.484, 2.938, 9.081], [5.453, 5.258, 10.232], [6.088, 2.424, 2.67], [3.495, 6.41, 1.716], [2.609, 9.698, 3.717], [7.112, 0.111, 1.809], [10.401, 7.904, 1.497], [2.933, 9.352, 7.263], [1.02, 7.328, 10.923], [5.334, 8.432, 8.022], [6.309, 0.513, 4.653], [1.335, 7.425, 8.179], [4.543, 5.94, 7.791], [6.429, 4.18, 6.616], [10.614, 9.526, 10.496], [0.729, 0.315, 3.275], [5.945, 7.214, 0.816], [6.147, 1.603, 0.121], [2.279, 1.882, 2.121], [8.768, 4.371, 3.118], [0.454, 5.262, 9.536], [9.446, 0.094, 9.009], [4.834, 4.526, 3.819], [5.278, 7.138, 5.635], [1.258, 9.596, 1.39], [2.214, 9.282, 9.763], [9.693, 0.249, 1.76], [10.553, 4.884, 1.223], [4.914, 7.718, 3.254], [2.921, 5.952, 9.845], [8.784, 4.485, 7.987], [9.489, 0.82, 4.296]], "Si": [[8.437, 0.954, 8.012], [10.961, 10.655, 9.339], [6.478, 5.783, 0.273], [1.176, 9.925, 3.07], [9.931, 3.334, 7.613], [8.534, 5.665, 4.048], [1.719, 9.015, 8.275], [9.693, 3.717, 1.957], [2.236, 2.747, 3.534], [6.161, 0.439, 6.251], [5.61, 7.041, 7.243], [10.415, 1.024, 3.008], [1.387, 3.5, 6.052], [1.419, 6.518, 9.505], [2.97, 2.614, 0.835], [0.266, 8.645, 0.455], [4.585, 7.609, 1.606], [5.881, 1.154, 1.653], [5.376, 3.876, 2.425], [4.226, 5.183, 9.209], [7.685, 5.098, 6.89], [4.434, 9.769, 7.763], [10.856, 7.521, 3.04], [6.176, 7.566, 4.291]], "Y": [[5.253, 1.809, 9.279], [8.053, 10.593, 3.631], [4.105, 0.038, 4.045], [3.14, 6.044, 3.966], [4.473, 3.512, 6.072], [1.566, 2.634, 9.273], [3.167, 10.53, 0.026], [9.583, 4.683, 10.314], [8.387, 1.008, 0.13], [1.565, 5.445, 1.183]]}}, "run_times": ["melt and quench on the learned potential PET-MAD-S 1.6 (with VASP's single points, to correct its pressure), 6 runs (97 to 102 atoms): 4,743 to 5,230 s each on 4 vCPUs (Intel Xeon).", "r²SCAN+rVV10 relaxation in VASP, 6 runs (97 to 102 atoms): 243 to 2,126 s each on 16 vCPUs (AMD EPYC, Intel Xeon).", "r²SCAN response to a field in VASP, 4 runs (97 atoms): 1,124 to 2,224 s each on 16 vCPUs (AMD EPYC).", "r²SCAN+rVV10 force constants in VASP, 4 runs (97 atoms): 371 to 760 s each on 16 vCPUs (AMD EPYC, Intel Xeon).", "r²SCAN+rVV10 elastic constants in VASP, 5 runs (97 to 102 atoms): 718 to 1,351 s each on 16 vCPUs (AMD EPYC).", "HSE06 levels in VASP, 4 runs (97 atoms): 129 to 435 s each on 16 vCPUs (AMD EPYC, Intel Xeon).", "r²SCAN optical spectrum in VASP, 4 runs (97 atoms): 457 to 766 s each on 16 vCPUs (AMD EPYC, Intel Xeon).", "r²SCAN response to a field in VASP (again, by damped steps, as the Born charges had missed their sum rule) (97 atoms): 3,181 s on 16 vCPUs (AMD EPYC).", "r²SCAN+rVV10 elastic constants in VASP, with no result: 1,025 s on 16 vCPUs (Intel Xeon)."]}